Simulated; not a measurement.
{"formula": "Sn0.762Mo0.238S2", "space_group": "P-3m1", "property": "random alloy", "of": {"alloy": "Sn1-xMoxS2", "x": 0.238}, "method": {"name": "r²SCAN+rVV10 on a special quasirandom cell of 63 atoms, at 0 K and without the entropy of mixing; the gap is HSE06's without spin–orbit coupling, from that cell's highest filled level to its lowest empty one", "program": "The DFT code, and icet 4.0 for the arrangement", "known_error": "In our one test on a magnet of a 4d or 5d metal HSE06's gap was about 2 eV wider than the measured one, and in 44 magnetic insulators of 3d metals it missed by 0.7 eV on average."}, "notes": ["The gap is that of one small arrangement, whose outermost levels may lie on a few atoms, so it can differ in a larger cell.", "Without a U, r²SCAN's gap in a compound with moments on an open d shell can be several times too narrow, or missing.", "HSE06 can hold up the moments of an open d shell, and open a false gap in a compound that is really a metal, or make a real gap far too wide.", "The distances are means over each shared site's 6 nearest atoms.", "The formation energy is relative to grey Sn, bcc Mo and orthorhombic S₈."], "caution": "Some of these results are doubtful; see the notes after them.", "structure": {"cell": {"a": 3.626, "c": 5.887}, "sites": [[{"Sn": 0.762, "Mo": 0.238}, "1a", 0, 0, 0], ["S", "2d", "1/3", "2/3", 0.2442]], "relaxed_in": "r²SCAN+rVV10", "starting_structure": "one between the relaxed SnS2 and MoS2, both begun in the structure of SnS2, which is a measured one from the Crystallography Open Database"}, "values": {"band_gap_eV": 0.77, "mixing_energy_meV_per_atom": 35.3, "interaction_parameter_eV_per_shared_site": 0.583, "formation_energy_eV_per_atom": -0.529, "net_spin_moment_μB_per_atom": 0.03, "mean_sizes_of_spin_moments_in_atomic_spheres_μB": {"Mo": 0.47}, "density_g_per_cm3": 4.39, "volume_Å3_per_atom": 22.35, "volume_above_vegards_law_percent": 2.6, "mean_nearest_neighbour_distances_Å": {"Sn–S": 2.57, "Mo–S": 2.47}}, "ground_state": {"method": "r²SCAN+rVV10", "program": "dft", "energy_above_hull_meV_per_atom": 105}, "notes_on_the_results": {"notes": ["Those differ slightly, which adds to the error of any difference between the runs, and can by itself fail a check.", "By a learned potential, MoS2 would distort in this structure and gain 77 meV per atom. Its energy and volume leave that out, while the alloy's cell was free to distort, so the mixing energy may be too low, and the departure from Vegard's law may be the distortion's.", "Among measured and predicted phases the hull is of SnS2 (P-3m1) and MoS2 (P6_3/mmc), and lies 70 meV per atom below the end members in this structure, from which the mixing energy is taken.", "Neither end member was found to have moments, and the cell was started with parallel spins on Mo. Another cell, which was started without spin, gave a mixing energy of 39.5 meV per atom, at x = 0.238. No other start was tried, so a lower state may exist.", "Of its spins, 1 of the 3 on Mo ended against the net moment, and 1 of the 3 on Mo had turned over.", "Two Mo atoms in the cell lie only 2.82 Å apart, against 3.53 for the nearest two of Sn, so its values may be those of bonded pairs.", "The structure is the supercell's average, in SnS2's symmetry, and the atoms lie up to 0.47 Å from its sites. A learned potential took the relaxation's first steps, and DFT finished it."]}, "run_times": {"this_property": ["The learned potential PET-MAD, first guess at the structure, which DFT may not use, 2 runs (3 atoms): 8 to 9 s each on 4 vCPUs.", "r²SCAN+rVV10 single point, 2 runs (3 atoms): 8 s (108 k-points) and 10 s (144 k-points, spin-polarised) on 4 vCPUs (AMD EPYC 7R43).", "r²SCAN+rVV10 relaxation, 2 runs (3 atoms): 5 s (144 k-points, 7 steps) and 12 s (700 k-points, 4 steps) on 4 vCPUs (Intel Xeon).", "r²SCAN+rVV10 single point with band energies, 3 runs (3 atoms, 196 k-points): from 3 s (bands at 15 k-points) to 5 s (bands at 127 k-points) on 4 vCPUs (Intel Xeon 6975P-C), summing to 12 s.", "r²SCAN+rVV10+SOC single point with band energies (3 atoms, 108 k-points, bands at 12 k-points): 4 s on 4 vCPUs (Intel Xeon 6975P-C).", "r²SCAN+rVV10 single point, 8 runs: from 5 s (3 atoms, 726 k-points, light settings) to 10 s (6 atoms, 363 k-points, spin-polarised, light settings) on 4 vCPUs (AMD EPYC), summing to 57 s.", "r²SCAN+rVV10 single point, 4 runs: from 6 s (6 atoms, 432 k-points, spin-polarised, light settings) to 6.5 min (63 atoms, 80 k-points, spin-polarised) on 16 vCPUs (AMD EPYC), summing to 10 min.", "r²SCAN+rVV10 relaxation, 4 runs (3 atoms): from 10 s (375 k-points, 7 steps) to 13 s (972 k-points, 8 steps) on 4 vCPUs (AMD EPYC), summing to 47 s.", "r²SCAN+rVV10 relaxation, 2 runs: 12 s (3 atoms, 4,356 k-points, 7 steps) and 2.5 min (63 atoms, 36 k-points, 5 steps) on 16 vCPUs (AMD EPYC).", "r²SCAN+rVV10 single point with band energies (3 atoms, 1,029 k-points, bands at 452 k-points): 5 s on 4 vCPUs (AMD EPYC).", "r²SCAN+rVV10 single point with band energies, 3 runs (63 atoms, 80 k-points, spin-polarised): from 6.7 min (bands at 15 k-points) to 11 min (bands at 67 k-points) on 16 vCPUs (AMD EPYC), summing to 29 min.", "The learned potential PET-OMat, relaxations of the shaken end members, with the choice of their supercell (63 atoms): 75 s on 4 vCPUs (AMD EPYC).", "icet and the learned potential PET-OMat, search for a special quasirandom structure, and its relaxation to start DFT from (63 atoms): 1.8 min on 4 vCPUs (AMD EPYC).", "r²SCAN+rVV10 relaxation, unconverged, 4 runs (63 atoms, 36 k-points): from 3.3 min (6 steps) to 15 min (spin-polarised, 6 steps) on 16 vCPUs (AMD EPYC), summing to 33 min.", "r²SCAN+rVV10 relaxation (63 atoms, 36 k-points, spin-polarised, 7 steps): 69 min on 16 vCPUs (AMD EPYC).", "HSE06 single point with band energies, 3 runs (63 atoms, 4 k-points, spin-polarised): from 4.5 min (bands at 3 k-points) to 7.9 min (bands at 7 k-points) on 32 vCPUs (AMD EPYC), summing to 17 min.", "PBEsol+U single point, 7 runs (63 atoms, 4 k-points, spin-polarised): 25 to 32 s each on 16 vCPUs (AMD EPYC), summing to 3.4 min.", "PBEsol+U search for the lowest filling of the orbitals (63 atoms, 4 k-points, spin-polarised, light settings): 6.8 min on 16 vCPUs (AMD EPYC).", "Together these used 51 vCPU-hours.", "Of these, the runs added for a random alloy's supercell (methods run: a learned potential, r²SCAN+rVV10, HSE06, PBEsol+U) used 50 vCPU-hours.", "A calculation may also rest on runs that weren't added for it.", "Its runs, timed or not, include those on its pure end members."]}}